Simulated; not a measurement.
{"formula": "Cs2Hg2SnBr4", "space_group": "I4/mmm", "property": "orbital make-up of the electronic states", "method": {"name": "r²SCAN+rVV10, with Löwdin's projections of the states", "program": "our DFT code", "known_error": "In our tests on 61 crystals, our DFT code and VASP agreed within 0.05 eV on a centre and 1 point on a share nine times in ten, but another choice of orbitals often changes a share by 10 to 60% of itself, and typically moves a centre by 0.1 eV, or by 0.3 for an early metal's d and 0.7 for a metal's p."}, "notes": ["Our DFT code projects the states on free atoms' orbitals, made orthogonal by Löwdin's method, and our own script averages over energy, so counts and shares are approximate.", "A shell's centre is the mean energy of the middle 80% of its filled states, over all its element's atoms, and its marks are the means around their 10% and 90% points. Its count includes its share of the bonds, so a formally empty shell has one too.", "Energies are from the Fermi level, and states are counted down to −17 eV. A shell may have gaps between its marks, so its centre is a mean and needn't be a level. Weight in a distant band can pull a mark far out, and the centre too.", "Densities of states are of both spins, and are converged to about 5%, except beside narrow peaks and in dips. Those at the Fermi level are averaged over about 0.1 eV, so beside a steep edge they take in its tail.", "The empty d shell of Cs isn't projected on, though those of Ca, Sr and Ba are. So the other atoms' figures take in part of that weight, and can read up to about a fifth higher than they would beside one of those three.", "The rest of the states lies in shells that aren't named, such as most elements' outer s, or in no orbital, as between the atoms. Most metals' empty p shells aren't projected on, so their neighbours' counts and shares take in part of that weight.", "These states are calculated without spin–orbit coupling, which would split Br 4p, Cs 5p, Hg 5d and Sn 5p."], "caution": "The crystal's structure or ground state is in some doubt; see the notes after the results.", "structure": {"cell": {"a": 8.544, "c": 8.591}, "sites": [["Cs", "4d", 0, 0.5, 0.25], ["Hg", "4e", 0, 0, 0.336], ["Sn", "2a", 0, 0, 0], ["Br", "8h", 0.2405, 0.2405, 0]], "relaxed_in": "r²SCAN+rVV10", "starting_structure": "a calculated one from the Alexandria database"}, "values": {"filled_shells": {"Cs 5p": {"electrons_per_atom": 6.0, "centre_eV": -8.91, "lower_mark_eV": -9.1, "upper_mark_eV": -8.7}, "Hg 5d": {"electrons_per_atom": 10.0, "centre_eV": -6.81, "lower_mark_eV": -7.5, "upper_mark_eV": -6.4}, "Sn 5s": {"electrons_per_atom": 1.9, "centre_eV": -6.46, "lower_mark_eV": -9.0, "upper_mark_eV": -1.0}, "Sn 5p": {"electrons_per_atom": 2.0, "centre_eV": null, "lower_mark_eV": null, "upper_mark_eV": -1.8}, "Br 4p": {"electrons_per_atom": 5.6, "centre_eV": -3.21, "lower_mark_eV": -4.7, "upper_mark_eV": -2.4}}, "states_at_the_fermi_level_per_eV_per_atom": 0.03, "mean_states_per_eV_per_atom_in_ranges_from_the_fermi_level": {"−1.5 to 0 eV": 0.12, "−0.3 to 0 eV": 0.022, "0 to 0.3 eV": 0.068, "0 to 1.5 eV": 0.079}, "shares_at_the_fermi_level_percent": {"Sn 5p": 40, "Br 4p": 13, "Sn 5s": 8, "Hg 5d": 1, "the rest": 37}, "states_at_the_fermi_level_per_eV_per_atom_of_its_element": {"Hg 5d": 0.002, "Sn 5s": 0.022, "Sn 5p": 0.11, "Br 4p": 0.009}}, "ground_state": {"method": "r²SCAN+rVV10", "program": "our DFT code", "energy_above_hull_meV_per_atom": 27, "magnetic_order": "none"}, "notes_on_the_results": {"notes": ["Part of Sn 5p lies far down, among the s bands, which pull its lower mark down to −11.4 eV, and can pull its centre too, which comes out at −4.25 eV, so neither is given as a value.", "Within 1.5 eV of the Fermi level the density of states, per eV and atom and averaged over about 0.1 eV, is highest (0.18) at the upper end of that range. Within 1.5 eV of the Fermi level it is lowest (0.010) at −0.05 eV.", "The remaining notes are on the crystal's structure and ground state.", "The ground state's bands, in r²SCAN+rVV10, touch or overlap only slightly, and that functional can close a real gap."]}, "run_times": {"this_property": ["Our DFT code, r²SCAN+rVV10 single point with density of states (9 atoms, 5×5×5 k-mesh, 11×11×11 k-mesh for the density of states): 11 s on 16 vCPUs (AMD EPYC)."]}}